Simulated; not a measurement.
{"formula": "LaRhC2", "space_group": "P4_1", "property": "Seebeck coefficient against doping and temperature", "of": {"carriers": "holes"}, "method": {"name": "Boltzmann equation at a constant relaxation time, on r²SCAN's bands with spin–orbit coupling", "program": "The DFT code and BoltzTraP2 26.3.1", "known_error": "In our tests on six undoped semimetals at 300 K, it had the wrong sign in four, and missed the measured coefficients by 9 to 177 μV/K. In later tests with the DFT code on ScAs and WSi₂, whose bands overlap by over 1 eV, it had the right signs, and missed their small coefficients by up to 7 μV/K. In our tests on 18 doped crystals with gaps under 1 eV in r²SCAN, it missed 76 measured coefficients by 24 μV/K in the median, and nine in ten by under 100. Our checks add no k-points between the lines that a note describes, so a value can occasionally be off by several times what they show, above all where many bands cross near an edge, as in a supercell."}, "notes": ["The undoped values hang on the gap, and the coefficient above all on the assumption that electrons and holes have the same relaxation time.", "Each mass is that of one parabolic band with as many holes and the same conductivity or Seebeck coefficient. Those are of the holes alone, and count the undoped crystal's own among them.", "While one sign of carrier conducts, the coefficient depends on how the relaxation time changes with energy, and not on its length. The second set of values has scattering in proportion to the density of states, which in doped crystals missed measurements by more, nearly always falling short, and sometimes had the wrong sign.", "Doping only moves the Fermi level in the static crystal's bands, which is crude at 10²¹ per cm³. Phonon drag and polarons are left out, and whether the crystal can be so doped or so heated isn't calculated."], "caution": "Some of these results are doubtful; see the notes after them.", "values": {"net_doping_per_cm3": [1e+18, 1e+19, 1e+20, 1e+21], "seebeck_coefficient_microvolt_per_K": {"300 K": [36, 49, 122, 40], "600 K": [29, 32, 67, 73], "900 K": [19, 21, 39, 85]}, "seebeck_coefficient_with_scattering_by_density_of_states_microvolt_per_K": {"300 K": [26, 34, 88, 30], "600 K": [55, 57, 76, 55], "900 K": [64, 65, 72, 64]}, "seebeck_coefficient_by_axis_microvolt_per_K": {"a": {"300 K": [71, 82, 137, 40], "600 K": [51, 55, 86, 74], "900 K": [33, 35, 52, 86]}, "c": {"300 K": [-176, -175, -120, 46], "600 K": [-157, -156, -151, null], "900 K": [-130, -130, -125, null]}}, "conductivity_over_relaxation_time_1e18_per_ohm_m_s": {"300 K": [3.5, 3.5, 5.0, 32], "600 K": [9.3, 9.3, 10, 30], "900 K": [16, 16, 16, 30]}, "conductivity_over_relaxation_time_by_axis_1e18_per_ohm_m_s": {"a": {"300 K": [4.5, 4.6, 7.1, 47], "600 K": [12, 12, 14, 45], "900 K": [22, 22, 23, 44]}, "c": {"300 K": [1.5, 1.4, 0.87, 1.9], "600 K": [3.1, 3.0, 2.5, null], "900 K": [4.2, 4.1, 3.8, null]}}, "undoped_seebeck_coefficient_microvolt_per_K": {"300 K": 35, "600 K": 28, "900 K": 19}, "undoped_seebeck_coefficient_with_scattering_by_density_of_states_microvolt_per_K": {"300 K": 25, "600 K": 55, "900 K": 64}, "undoped_seebeck_coefficient_by_axis_microvolt_per_K": {"a": {"300 K": 70, "600 K": 51, "900 K": 33}, "c": {"300 K": -176, "600 K": -156, "900 K": -130}}, "undoped_conductivity_over_relaxation_time_1e18_per_ohm_m_s": {"300 K": 3.5, "600 K": 9.3, "900 K": 16}, "undoped_conductivity_over_relaxation_time_by_axis_1e18_per_ohm_m_s": {"a": {"300 K": 4.5, "600 K": 12, "900 K": 22}, "c": {"300 K": 1.5, "600 K": 3.1, "900 K": 4.2}}, "undoped_carriers_of_each_sign_per_cm3": {"300 K": 5.3e+19, "600 K": 1.6e+20, "900 K": 3.1e+20}, "fermi_level_below_the_valence_band_top_eV": {"300 K": [0.0, 0.0, 0.03, 0.19], "600 K": [0.0, 0.01, 0.02, 0.18], "900 K": [0.02, 0.02, 0.03, 0.17]}, "conductivity_mass_in_electron_masses": {"300 K": [0.76, 0.76, 0.77, 0.89], "600 K": [0.82, 0.83, 0.83, 0.94], "900 K": [0.91, 0.91, 0.92, 1.0]}, "seebeck_mass_in_electron_masses": {"300 K": [2.0, 2.0, 2.0, 1.3], "600 K": [1.7, 1.7, 1.7, 1.3], "900 K": [1.5, 1.5, 1.5, 1.3]}, "highest_power_factor_over_relaxation_time_1e10_W_per_m_K2_s": {"300 K": 12, "600 K": 19, "900 K": 22}, "doping_at_that_power_factor_per_cm3": {"300 K": 3e+20, "600 K": 6e+20, "900 K": 1e+21}, "seebeck_coefficient_at_that_power_factor_microvolt_per_K": {"300 K": 112, "600 K": 95, "900 K": 85}, "with_a_coefficient_of_at_least_100_microvolt_per_K": {"highest_power_factor_over_relaxation_time_1e10_W_per_m_K2_s": {"600 K": 19}, "doping_at_that_power_factor_per_cm3": {"600 K": 5e+20}, "seebeck_coefficient_at_that_power_factor_microvolt_per_K": {"600 K": 100}}, "gap_of_these_bands_eV": 0.0}, "structure": {"cell": {"a": 3.981, "c": 15.32}, "sites": [["La", "4a", 0.1509, 0.1501, 0], ["Rh", "4a", 0.34, 0.3512, 0.5938], ["C", "4a", 0.1561, 0.6554, 0.1373], ["C", "4a", 0.3317, 0.3521, 0.4589]], "relaxed_in": "r²SCAN", "starting_structure": "a calculated one from the Materials Project"}, "ground_state": {"method": "r²SCAN", "program": "dft", "energy_above_hull_meV_per_atom": 0, "magnetic_order": "none"}, "notes_on_the_results": {"notes": ["The undoped crystal's own electrons and holes change the coefficient by 10 μV/K or more up to 10²⁰ per cm³ at 300 K, up to 10²⁰ at 600 K and up to 10²¹ at 900 K, and the second set's often at heavier doping and lower temperature too. Those values hang on the gap, and on giving electrons and holes the same relaxation time. r²SCAN can close a real gap. HSE06 gives these bands a gap of 0.19 eV.", "The bands have next to no gap or overlap, against a gap or overlap of under 0.05 eV without spin–orbit coupling. A narrow gap or an overlap can change much with the method, and these results with it. r²SCAN puts empty f bands too low and filled ones too high, so these results would be unreliable if the narrow f bands of La lay near a band edge, which this calculation doesn't tell.", "The sums count the calculated bands' states within 1.2 eV of the band edges, with BoltzTraP2's limit on the Fermi function's argument (fd._FD_XMAX) set to 60. For the second set, our script finds the mean squared velocity at each energy in bins of 0.005 meV, on up to eight randomly shifted k-meshes.", "BoltzTraP2 interpolated the bands from 1,152 k-points that symmetry leaves distinct, and misses further points near the edges by about 1 meV. The crystal's lattice planes lie up to 15.3 Å apart, so each k-point near a band edge was put on a line of 16 across the zone, at right angles to those planes. As a check, the sums were repeated with lines of half as many, and with a Fourier series that is smoother from one line to the next, and on a coarser mesh of the interpolated bands, each time with other random shifts. That changes the given tables of Seebeck coefficients and conductivities by 5% or less, with a coefficient's size taken as at least 86 μV/K and at most 500. Any that it changes by over 5%, or doesn't give, is null, as is an axis's coefficient wherever its conductivity is. So is any mass or power factor that rests on one, or itself changes by over 10%, or whose best doping isn't settled.", "If the real crystal has a gap, even HSE06 may leave it too narrow or closed, since the structure was relaxed without one, which can move the bonds that set it.", "The values without an axis are for grains of all orientations side by side. It can conduct under 5% as well along c as it does at best, so the coefficient there is of little use, and a few carriers of the other sign can set it.", "The highest power factor is sought among the dopings of 10¹⁷ to 10²¹ per cm³ that give the coefficient the carriers' own sign, and leave the Fermi level within 0.5 eV of the gap. At 900 K it is still rising at one of those limits. At 600 and 900 K its coefficient is under 100 μV/K in size, so the carriers' own conduction of heat would leave a poor thermoelectric.", "The remaining notes are on the crystal's structure and ground state.", "The ground state's bands, in r²SCAN, touch or overlap only slightly, and that functional can close a real gap."]}, "run_times": {"this_property": ["r²SCAN+SOC single point with band energies, 7 runs (16 atoms, 256 k-points): from 77 s (bands at 39 k-points) to 8.5 min (bands at 193 k-points) on 16 vCPUs, summing to 34 min.", "BoltzTraP2, band interpolation and Boltzmann transport, 4 runs (16 atoms, 18 bands): from 20 s (606 irreducible k-points) to 63 s (1,152 irreducible k-points) on 4 vCPUs (AMD EPYC), summing to 3.0 min.", "Together these used 9.2 vCPU-hours."]}}